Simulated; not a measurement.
{"material": "amorphous La₅₀Y₂₂Hf₁₆Zr₁₂ oxide", "family": "amorphous high-κ oxides", "design": {"base": "La", "second": "Zr", "second_percent": 12, "third": "Hf", "third_percent": 16, "fourth": "Y", "fourth_percent": 22, "nitrogen": 0}, "nominal_atomic_percent": {"Hf": 6.06, "La": 18.94, "O": 62.12, "Y": 8.33, "Zr": 4.55}, "method": "One cell of this glass, which learned potentials quenched from the melt and DFT then relaxed. One cell's values scatter about the glass's. Springs kept the hot anions from pairing. So fast a quench leaves more disorder than a real glass has, and the composition may really crystallise or unmix. VASP then calculated the cells in r²SCAN+rVV10 at one k-point, without spin. A cell counts as relaxed if no force is over 0.15 eV/Å. A learned potential proposes how the ions follow a strain or a field, and directions in which it slides are pinned. That can leave one cell's modulus a fifth too high. The moduli are Voigt's averages, an upper bound. Neighbours are counted within 1.32 times the cation's usual distance to its three nearest anions, and their means are over the cations. The mean bond length averages each kind of bond's median. The formation energy is from the elements' crystals and molecules, whose runs had their own cutoff and k-meshes, with no correction. The electrons' responses are plain r²SCAN's. The spectrum is of independent electrons on a finer mesh, with the empty bands raised by HSE06's shift. Tauc's line is fitted where α is 30,000 to 200,000 per cm, and no gap is given where it ends well below the cells' lowest transitions. The index is at 633 nm, from ε∞ in a finite field, with that spectrum's dispersion.", "check_against_measurements": {"summary": "Against measurements on dense films and bulk glasses of oxides and oxynitrides, this method's mean error, and its root-mean-square error in a change, were: density 1% low and 5% (45 cases); Young's modulus 18% low and 21% (29 cases); index 1% high and 3% (34 cases); dielectric constant κ 3% low and 37% (76 cases); Tauc gap 13% low and 23% (31 cases, and 1 with no value). Over amorphous materials of all sorts, they were 1% high and 2% for 50 bond lengths, and 1% high and 13% for 53 coordination numbers. No formation energy or thermal conductivity was compared.", "properties": {"density": {"bar": "met", "least_change_taken_as_resolved": "12%"}, "Young's modulus": {"bar": "missed, with an error in a change of 21% (23% among films), against a bar of 11% and 64% for predicting no change", "least_change_taken_as_resolved": "26%"}, "refractive index": {"bar": "missed, with an error in a change of 4.1% among films, against a bar of 3.5% and 19% for predicting no change", "least_change_taken_as_resolved": "7%"}, "dielectric constant κ": {"bar": "missed, with an error in a change of 37% (45% among films), against a bar of 15% and 90% for predicting no change", "least_change_taken_as_resolved": "57%"}, "Tauc gap": {"bar": "missed, with an error in a change of 23%, against a bar of 9% and 39% for predicting no change", "least_change_taken_as_resolved": "26%"}, "mean bond length": {"bar": "missed, with an error in a change of 2.7% among films, against a bar of 2% and 22% for predicting no change", "least_change_taken_as_resolved": "4%"}, "mean coordination number": {"bar": "missed, with an error in a change of 13% (15% among films), against a bar of 10% and 69% for predicting no change", "least_change_taken_as_resolved": "17%"}}}, "known_limit": "In the comparison with measurements, five of nine films with much La or Zr had a calculated κ of 1.6 to 1.8 times the measured one, though two of LaLuO₃ had a third too little. So a rise in κ that comes from adding either may not be real.", "atoms_in_the_cell": {"Hf": 6, "La": 18, "O": 61, "Y": 8, "Zr": 5}, "density_g_per_cm3": 6.309, "mean_coordination": 6.351, "mean_bond_length_angstrom": 2.331, "formation_energy_ev_per_atom": -3.739, "failures": ["It gave no elastic constants. They came out unstable, which this method's noise can cause."], "structure_from_the_learned_potential": {"cubic_cell_side_angstrom": 11.501, "positions_angstrom": {"Hf": [[7.784, 3.784, 10.466], [9.211, 9.973, 0.944], [10.622, 6.463, 4.777], [3.81, 0.871, 6.482], [2.871, 6.865, 0.057], [0.618, 4.6, 2.359]], "La": [[1.833, 6.871, 7.858], [0.452, 0.139, 2.689], [9.969, 4.905, 7.738], [9.763, 2.503, 1.526], [4.49, 10.271, 10.018], [6.257, 8.46, 1.409], [6.344, 0.961, 1.153], [0.842, 9.579, 10.198], [3.727, 10.303, 2.939], [3.421, 2.622, 3.038], [4.367, 3.192, 9.925], [10.423, 1.029, 6.795], [2.902, 6.488, 4.128], [1.439, 3.546, 6.153], [7.733, 9.669, 7.965], [0.73, 4.426, 10.46], [5.797, 6.911, 9.457], [5.558, 4.82, 1.509]], "O": [[1.787, 4.301, 3.968], [0.533, 2.57, 2.195], [8.569, 0.343, 8.403], [3.468, 10.582, 5.688], [3.689, 2.559, 5.443], [8.25, 7.473, 8.597], [1.635, 9.357, 3.756], [1.601, 10.176, 1.214], [2.356, 11.192, 10.056], [8.692, 5.673, 10.732], [10.652, 9.513, 2.33], [6.03, 4.779, 10.487], [3.795, 1.164, 8.484], [9.077, 7.346, 3.709], [9.836, 9.546, 10.287], [11.065, 6.504, 9.279], [10.958, 11.119, 5.012], [2.126, 2.604, 10.383], [7.975, 11.233, 11.341], [4.483, 4.901, 3.641], [7.881, 10.035, 5.672], [10.761, 4.688, 0.812], [8.247, 3.656, 8.495], [8.213, 1.833, 6.001], [7.821, 3.851, 1.08], [0.884, 7.579, 0.152], [8.426, 1.891, 3.353], [5.513, 9.21, 8.024], [4.731, 2.647, 0.99], [1.083, 9.073, 7.971], [6.982, 6.378, 2.361], [10.427, 0.174, 0.645], [3.215, 8.327, 10.127], [1.61, 1.027, 6.899], [9.466, 2.442, 10.695], [2.994, 5.217, 6.51], [0.447, 6.579, 3.156], [8.844, 7.957, 0.671], [5.293, 8.605, 3.828], [5.806, 0.567, 6.483], [11.289, 0.37, 9.145], [6.946, 4.257, 4.744], [4.881, 6.758, 0.33], [2.751, 5.574, 9.909], [7.983, 10.286, 2.511], [2.774, 7.944, 6.002], [5.373, 3.463, 7.816], [6.579, 2.087, 10.179], [2.471, 0.667, 3.39], [0.358, 3.296, 8.374], [9.012, 5.554, 5.718], [2.932, 7.717, 1.987], [10.503, 3.121, 5.862], [0.25, 5.731, 6.323], [10.946, 8.287, 5.453], [5.026, 10.545, 0.846], [10.012, 4.556, 3.341], [5.684, 6.667, 6.168], [2.123, 5.066, 1.102], [5.395, 0.735, 3.286], [6.382, 8.678, 10.553]], "Y": [[4.794, 8.744, 5.984], [7.076, 0.417, 4.649], [4.971, 4.454, 5.966], [7.174, 6.461, 4.585], [9.503, 9.467, 4.28], [9.002, 5.911, 1.618], [1.283, 9.744, 5.882], [6.937, 1.961, 7.871]], "Zr": [[0.972, 8.456, 2.042], [8.764, 3.42, 4.737], [1.675, 1.246, 9.016], [9.523, 0.509, 10.206], [9.473, 7.432, 10.129]]}}, "structure_relaxed_by_dft": {"cubic_cell_side_angstrom": 11.458, "positions_angstrom": {"Hf": [[7.749, 3.723, 10.467], [9.199, 9.929, 0.925], [10.52, 6.461, 4.752], [3.709, 0.904, 6.303], [2.844, 6.805, 0.01], [0.598, 4.631, 2.347]], "La": [[1.832, 6.836, 7.901], [0.46, 0.143, 2.73], [9.845, 4.964, 7.697], [9.74, 2.478, 1.562], [4.532, 10.084, 9.986], [6.27, 8.395, 1.343], [6.316, 0.94, 1.168], [0.879, 9.633, 10.143], [3.723, 10.221, 2.966], [3.298, 2.636, 2.974], [4.3, 3.22, 9.909], [10.354, 1.053, 6.756], [2.853, 6.577, 4.162], [1.403, 3.577, 6.094], [7.868, 9.573, 8.002], [0.695, 4.278, 10.429], [6.055, 6.72, 9.295], [5.499, 4.813, 1.536]], "O": [[1.794, 4.358, 3.934], [0.579, 2.578, 2.222], [8.533, 0.365, 8.378], [3.494, 10.494, 5.628], [3.663, 2.641, 5.348], [8.453, 7.343, 8.511], [1.654, 9.231, 3.782], [1.638, 10.18, 1.248], [2.493, 11.133, 9.786], [8.566, 5.67, 10.667], [10.624, 9.504, 2.338], [6.0, 4.739, 10.502], [3.691, 1.477, 8.244], [8.962, 7.326, 3.694], [9.785, 9.498, 10.215], [11.094, 6.3, 9.29], [10.857, 11.102, 4.961], [2.104, 2.489, 10.409], [7.966, 11.208, 11.303], [4.496, 5.084, 3.673], [7.82, 9.999, 5.687], [10.696, 4.663, 0.803], [8.245, 3.607, 8.504], [8.129, 1.879, 5.996], [7.78, 3.783, 1.101], [0.819, 7.596, 0.118], [8.364, 1.875, 3.347], [5.623, 9.239, 8.039], [4.686, 2.637, 1.013], [0.916, 9.005, 7.944], [6.949, 6.357, 2.303], [10.413, 0.174, 0.653], [3.1, 8.252, 10.009], [1.554, 0.911, 6.74], [9.476, 2.452, 10.679], [2.956, 5.216, 6.523], [0.372, 6.59, 3.11], [8.945, 7.893, 0.695], [5.282, 8.418, 3.9], [5.708, 0.655, 6.422], [11.272, 0.348, 9.114], [6.859, 4.27, 4.698], [4.831, 6.737, 0.285], [2.723, 5.451, 9.878], [7.934, 10.205, 2.466], [2.805, 7.958, 6.094], [5.448, 3.642, 7.862], [6.52, 2.055, 10.156], [2.473, 0.656, 3.524], [0.438, 3.134, 8.31], [8.903, 5.552, 5.676], [2.899, 7.681, 1.936], [10.428, 3.149, 5.841], [0.22, 5.731, 6.28], [10.858, 8.278, 5.421], [5.03, 10.431, 0.838], [9.972, 4.537, 3.333], [5.736, 6.664, 6.36], [2.106, 5.043, 1.082], [5.361, 0.664, 3.279], [6.541, 8.529, 10.463]], "Y": [[4.838, 8.746, 6.054], [7.03, 0.425, 4.663], [4.934, 4.479, 5.982], [7.003, 6.505, 4.538], [9.418, 9.446, 4.257], [8.956, 5.871, 1.636], [1.272, 9.727, 5.898], [6.848, 1.971, 7.856]], "Zr": [[0.954, 8.429, 2.01], [8.675, 3.44, 4.727], [1.675, 1.286, 8.878], [9.514, 0.522, 10.169], [9.586, 7.355, 10.154]]}}, "run_times": ["melt and quench on the learned potential PET-MAD-S 1.6 (with VASP's single points, to correct its pressure), 6 runs (98 to 103 atoms): 5,272 to 13,126 s each on 4 vCPUs (AMD EPYC, Intel Xeon).", "r²SCAN+rVV10 relaxation in VASP, 6 runs (98 to 103 atoms): 504 to 3,157 s each on 16 vCPUs (AMD EPYC, Intel Xeon).", "r²SCAN response to a field in VASP, 4 runs (98 to 103 atoms): 2,719 to 5,197 s each on 16 vCPUs (AMD EPYC, Intel Xeon).", "r²SCAN+rVV10 force constants in VASP, 4 runs (98 to 103 atoms): 969 to 1,929 s each on 16 vCPUs (AMD EPYC, Intel Xeon).", "r²SCAN+rVV10 elastic constants in VASP, 5 runs (98 to 103 atoms): 1,439 to 4,863 s each on 16 vCPUs (AMD EPYC, Intel Xeon).", "HSE06 levels in VASP, 4 runs (98 to 103 atoms): 563 to 809 s each on 16 vCPUs (AMD EPYC, Intel Xeon).", "r²SCAN optical spectrum in VASP, 4 runs (98 to 103 atoms): 1,358 to 2,195 s each on 16 vCPUs (AMD EPYC, Intel Xeon).", "r²SCAN+rVV10 elastic constants in VASP, with no result: 4,429 s on 16 vCPUs (AMD EPYC)."]}